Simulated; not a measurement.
{"material": "Pd₂Si on GaN(0001)", "family": "contacts to nitride semiconductors", "design": {"semiconductor": "GaN", "face": "(0001)", "contact": "Pd2Si"}, "name": "Pd₂Si on GaN(0001)", "semiconductor": "GaN", "semiconductor_face": "(0001)", "contact": "Pd2Si", "contact_structure": "Fe₂P type", "contact_space_group": "P-62m", "spin": "none, so any magnetic order is left out", "terminating_element": null, "segregated_element": null, "method": "Periodic cells of alternating semiconductor and contact, each with two interfaces and its own orientation of the contact, which takes the strain. The learned potential PET-MAD chose each cell's endings and arrangement. Our DFT code then relaxed all but the semiconductor's middle in r²SCAN (PAW, 480 eV). A barrier joins r²SCAN's Fermi level to the bulk's HSE06 band edges through the electrostatic potential in that middle, with spin–orbit coupling in the valence edge. It is the named face's, and the interface energy is the mean of that face's and the opposite one's. The interface energy is against the bulk semiconductor and the strained contact, whose strain energy is the learned potential's, at the chemical potentials given, which are in the middle of any range that is left free, and against the pure element for any added atoms. That with no reservoir has each cell at the potentials that favour it least, of those that the two crystals allow. A relaxation has settled once its forces are under 0.12 eV/Å and the next step promises under 0.03 eV, or once they are under 0.35 eV/Å and two steps have gained under 0.03 eV.", "check_against_measurements": {"summary": "This method failed its comparison with measurements on such contacts. Against published electron barriers of 13 contacts on GaN and AlN, it was 1.16 eV off (root mean square), though studies of n-type and p-type layers differ by more than that among themselves. Within one study, the difference between two contacts was 1.00 eV off, which is worse than the 0.42 eV of predicting none. AlGaN₂, BN, most compounds and interface energies are unchecked. That comparison came before the search was made to favour stoichiometric faces, and a rerun of most of its cases was still worse than predicting none. The calculated gaps of GaN and AlN are 3.15 and 5.61 eV, against a measured 3.43 (Liu et al., MRS Proceedings) and 6.02 (Physical Review B 82, 075208, 2010). So these values are this method's, and aren't known to be a real contact's.", "properties": {}}, "notes": ["with one cell, the barrier is that of the arrangement found, and another search could give a different one", "on this polar face the barrier is rough, as the potential's slope in the semiconductor's middle is followed in a straight line to the face", "every interface is clean and at 0 K; the search lets the outer 3 to 4 Å of each crystal mix, which for a reactive metal can take up most or all of the contact, as that may be only 11 Å thick", "the search is short and can miss the lowest arrangement, and the barriers have no image lowering or band bending", "the k-mesh is shifted to leave out the zone's centre, so states at a band's very edge aren't sampled; a negative barrier means that the Fermi level lies in the band, and its size is rough", "VASP supplied the band edges' small steps from the k-mesh to the true extrema, and the spin–orbit shift", "in choosing the cells, any more or less N than a stoichiometric face has was priced at whichever end of the semiconductor's range of chemical potentials favours it least", "the search could add or remove outer atoms, so the element that meets the contact needn't be the one that usually ends this face"], "electron_barrier_eV": 1.47, "hole_barrier_eV": 1.68, "hse06_band_gap_eV": 3.15, "interface_energy_J_per_m2": 1.8, "interface_energy_with_no_reservoir_J_per_m2": 1.8, "values_are": "means over the cells", "cells_without_a_result": 0, "barrier_standard_error_eV": 0.27, "barrier_standard_error_is": "from the 0.27 eV by which such a contact's cells usually scatter", "chemical_potentials_against_the_elements_eV": {"Ga": -0.65, "N": -0.65, "Pd": -0.52, "Si": -1.04}, "cells": [{"contact_face": "(0001)", "contact_strains_percent": [-1.5, -1.5], "area_angstrom2": 35.2, "formula": "Ga36N36Pd24Si12", "electron_barrier_eV": 1.47, "hole_barrier_eV": 1.68, "interface_energy_J_per_m2": 1.8, "rough_electron_barrier_at_the_opposite_face_eV": 2.08, "k_mesh": [6, 6, 1], "largest_force_eV_per_angstrom": 0.108, "relaxation_settled": true, "thickest_mixed_layer_angstrom": 0.0, "contact_atoms": 36, "contact_atoms_over_3.6_angstrom_from_the_semiconductors": 27, "structure_from_the_learned_potential": {"lattice_angstrom": [[6.377, 0.0, 0.0], [-3.188, 5.523, 0.0], [1.556, 2.737, 38.34]], "species": ["Pd", "Si", "Pd", "Pd", "Si", "Pd", "Pd", "Pd", "Si", "N", "N", "N", "N", "Ga", "Ga", "Ga", "Ga", "N", "N", "N", "N", "Ga", "Ga", "Ga", "Ga", "N", "N", "N", "N", "Ga", "Ga", "Ga", "Ga", "N", "N", "N", "N", "Ga", "Ga", "Ga", "Ga", "N", "N", "N", "N", "Ga", "Ga", "Ga", "Ga", "N", "N", "N", "N", "Ga", "Ga", "Ga", "Ga", "N", "N", "N", "N", "Ga", "Ga", "Ga", "Ga", "N", "N", "N", "N", "Ga", "Ga", "Ga", "Ga", "N", "N", "N", "N", "Ga", "Ga", "Ga", "Ga", "Pd", "Pd", "Pd", "Si", "Si", "Si", "Pd", "Pd", "Pd", "Si", "Pd", "Pd", "Pd", "Si", "Si", "Pd", "Pd", "Pd", "Si", "Pd", "Pd", "Pd", "Si", "Si", "Pd", "Pd", "Pd"], "cartesian_positions_angstrom": [[-0.829, 4.238, -14.433], [1.602, 4.603, -14.418], [3.132, 2.677, -14.432], [-0.687, 1.365, -14.432], [1.602, 0.921, -13.838], [3.368, 4.847, -12.711], [0.928, 2.954, -12.71], [3.696, 0.487, -12.709], [-1.585, 2.76, -12.499], [-1.59, 2.762, -10.733], [3.205, 5.479, -10.636], [1.554, 2.772, -10.637], [3.224, 0.032, -10.637], [3.137, 1.856, -10.062], [0.02, 1.786, -10.062], [-1.55, 4.643, -10.061], [1.598, 4.603, -10.04], [-1.577, 4.597, -8.096], [-0.01, 1.831, -8.096], [3.188, 1.858, -8.096], [1.596, 4.603, -8.07], [3.198, 0.01, -7.464], [3.195, 5.512, -7.464], [1.585, 2.764, -7.464], [-1.592, 2.762, -7.46], [0.005, -0.002, -5.505], [4.784, 2.761, -5.504], [0.001, 5.527, -5.505], [1.592, 2.759, -5.504], [1.596, 4.603, -4.874], [3.188, 1.843, -4.87], [-1.59, 4.604, -4.87], [0.001, 1.839, -4.87], [1.594, 4.602, -2.917], [3.188, 1.841, -2.917], [-1.594, 4.602, -2.917], [0.0, 1.841, -2.917], [0.0, 0.0, -2.277], [4.783, 2.761, -2.277], [0.0, 5.522, -2.277], [1.594, 2.761, -2.277], [0.0, 0.0, -0.32], [4.783, 2.761, -0.32], [0.0, 5.522, -0.32], [1.594, 2.761, -0.32], [1.594, 4.602, 0.32], [3.188, 1.841, 0.32], [-1.594, 4.602, 0.32], [0.0, 1.841, 0.32], [1.594, 4.602, 2.277], [3.188, 1.841, 2.277], [-1.594, 4.602, 2.277], [0.0, 1.841, 2.277], [0.0, 0.0, 2.917], [4.783, 2.761, 2.917], [0.0, 5.522, 2.917], [1.594, 2.761, 2.917], [-0.003, -0.0, 4.877], [4.783, 2.762, 4.877], [-0.002, 5.521, 4.878], [1.593, 2.758, 4.877], [1.593, 4.599, 5.506], [3.19, 1.842, 5.506], [-1.598, 4.603, 5.506], [-0.001, 1.84, 5.51], [-1.605, 4.606, 7.466], [3.195, 1.844, 7.465], [1.591, 4.591, 7.466], [-0.002, 1.839, 7.474], [3.185, -0.001, 8.073], [1.598, 2.752, 8.097], [6.364, -0.002, 8.098], [-1.593, 2.77, 8.098], [-0.005, 5.521, 10.022], [1.605, 2.737, 10.07], [3.157, 5.519, 10.073], [-1.586, 2.782, 10.071], [3.204, 1.824, 10.708], [1.565, 4.591, 10.709], [-0.003, 1.84, 10.716], [-1.594, 4.622, 10.711], [0.832, 4.061, 13.083], [3.977, 1.445, 13.096], [-1.71, 5.474, 13.094], [-0.031, 1.82, 13.29], [3.159, 3.657, 13.319], [-0.03, 5.497, 14.874], [1.842, 2.125, 14.94], [-1.236, 3.291, 14.94], [5.673, 0.035, 14.94], [-0.032, 1.818, 16.801], [-1.7, 5.478, 16.718], [0.822, 4.064, 16.721], [3.974, 1.434, 16.717], [3.158, 3.659, 16.804], [-0.031, 5.5, 18.518], [1.873, 2.152, 18.529], [-1.278, 3.3, 18.53], [2.497, 5.523, 18.53], [-0.031, 1.817, 20.336], [-1.704, 5.468, 20.318], [0.832, 4.065, 20.319], [3.968, 1.439, 20.321], [3.158, 3.657, 20.514], [-0.031, 5.497, 22.112], [1.808, 2.123, 22.119], [-1.222, 3.259, 22.12], [2.505, 5.588, 22.121]]}, "structure_relaxed_in_r2scan": {"lattice_angstrom": [[6.377, 0.0, 0.0], [-3.188, 5.523, 0.0], [1.53, 2.741, 38.338]], "species": ["Pd", "Si", "Pd", "Pd", "Si", "Pd", "Pd", "Pd", "Si", "N", "N", "N", "N", "Ga", "Ga", "Ga", "Ga", "N", "N", "N", "N", "Ga", "Ga", "Ga", "Ga", "N", "N", "N", "N", "Ga", "Ga", "Ga", "Ga", "N", "N", "N", "N", "Ga", "Ga", "Ga", "Ga", "N", "N", "N", "N", "Ga", "Ga", "Ga", "Ga", "N", "N", "N", "N", "Ga", "Ga", "Ga", "Ga", "N", "N", "N", "N", "Ga", "Ga", "Ga", "Ga", "N", "N", "N", "N", "Ga", "Ga", "Ga", "Ga", "N", "N", "N", "N", "Ga", "Ga", "Ga", "Ga", "Pd", "Pd", "Pd", "Si", "Si", "Si", "Pd", "Pd", "Pd", "Si", "Pd", "Pd", "Pd", "Si", "Si", "Pd", "Pd", "Pd", "Si", "Pd", "Pd", "Pd", "Si", "Si", "Pd", "Pd", "Pd"], "cartesian_positions_angstrom": [[-0.832, 4.26, -14.451], [1.59, 4.609, -14.474], [3.147, 2.664, -14.433], [-0.708, 1.396, -14.406], [1.59, 0.938, -13.912], [3.392, 4.878, -12.751], [0.952, 2.978, -12.727], [3.662, 0.454, -12.709], [-1.592, 2.786, -12.487], [-1.578, 2.766, -10.736], [3.192, 5.475, -10.651], [1.563, 2.761, -10.652], [3.213, 0.031, -10.621], [3.14, 1.85, -10.056], [0.027, 1.78, -10.062], [-1.563, 4.65, -10.053], [1.592, 4.596, -10.046], [-1.582, 4.594, -8.093], [-0.008, 1.828, -8.099], [3.19, 1.854, -8.094], [1.595, 4.596, -8.072], [3.197, 0.005, -7.465], [3.19, 5.509, -7.462], [1.587, 2.76, -7.461], [-1.59, 2.758, -7.458], [0.001, -0.002, -5.503], [4.782, 2.761, -5.503], [-0.002, 5.526, -5.505], [1.59, 2.759, -5.503], [1.592, 4.602, -4.876], [3.186, 1.842, -4.873], [-1.593, 4.603, -4.873], [-0.002, 1.838, -4.872], [1.594, 4.602, -2.917], [3.188, 1.841, -2.917], [-1.594, 4.602, -2.917], [0.0, 1.841, -2.917], [0.0, 0.0, -2.277], [4.783, 2.761, -2.277], [0.0, 5.522, -2.277], [1.594, 2.761, -2.277], [0.0, 0.0, -0.32], [4.783, 2.761, -0.32], [0.0, 5.522, -0.32], [1.594, 2.761, -0.32], [1.594, 4.602, 0.32], [3.188, 1.841, 0.32], [-1.594, 4.602, 0.32], [0.0, 1.841, 0.32], [1.594, 4.602, 2.277], [3.188, 1.841, 2.277], [-1.594, 4.602, 2.277], [0.0, 1.841, 2.277], [0.0, 0.0, 2.917], [4.783, 2.761, 2.917], [0.0, 5.522, 2.917], [1.594, 2.761, 2.917], [0.003, -0.0, 4.872], [4.791, 2.763, 4.872], [0.005, 5.522, 4.874], [1.599, 2.757, 4.872], [1.6, 4.597, 5.506], [3.199, 1.842, 5.504], [-1.591, 4.604, 5.508], [0.005, 1.839, 5.51], [-1.584, 4.607, 7.462], [3.22, 1.842, 7.456], [1.609, 4.585, 7.458], [0.016, 1.834, 7.467], [3.21, -0.001, 8.082], [1.62, 2.742, 8.098], [6.381, -0.008, 8.108], [-1.569, 2.77, 8.107], [0.037, 5.526, 10.026], [1.641, 2.716, 10.052], [3.178, 5.508, 10.068], [-1.544, 2.791, 10.068], [3.251, 1.833, 10.722], [1.596, 4.562, 10.724], [0.034, 1.831, 10.729], [-1.557, 4.63, 10.741], [0.797, 4.082, 13.097], [3.926, 1.461, 13.163], [-1.743, 5.462, 13.119], [-0.082, 1.807, 13.282], [3.105, 3.646, 13.266], [-0.06, 5.503, 14.904], [1.738, 2.108, 14.962], [-1.227, 3.313, 14.935], [5.659, -0.006, 14.961], [-0.059, 1.83, 16.787], [-1.715, 5.477, 16.748], [0.8, 4.082, 16.755], [3.947, 1.467, 16.698], [3.131, 3.68, 16.772], [-0.04, 5.524, 18.534], [1.842, 2.143, 18.522], [-1.27, 3.297, 18.534], [2.467, 5.566, 18.517], [-0.05, 1.822, 20.32], [-1.72, 5.476, 20.314], [0.835, 4.084, 20.309], [3.951, 1.455, 20.356], [3.15, 3.657, 20.499], [-0.047, 5.51, 22.105], [1.719, 2.101, 22.122], [-1.189, 3.287, 22.09], [2.486, 5.566, 22.132]]}}], "run_times": ["structure search with the learned potential PET-MAD (108 atoms): 542 s on 16 vCPUs (AMD EPYC).", "r²SCAN relaxation in our DFT code (108 atoms): 94 s on 16 vCPUs (Intel Xeon).", "r²SCAN single point in our DFT code (108 atoms): 649 s on 16 vCPUs (AMD EPYC)."]}